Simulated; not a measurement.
{"title": "The residual resistivity of NiAl (CsCl type) with V on sites of Al, 2.8 for each 100 of all its sites, which is 6% of its Al sites", "composition, at.%": {"Ni": 50.0, "Al": 47.2, "V": 2.8}, "the perfect crystal": "NiAl (CsCl type), Pm-3m (221)", "series": ["The residual resistivity of NiAl (CsCl type) with V on sites of Al", "The residual resistivity of NiAl (CsCl type) with defects, about 3 for each 100 of all the crystal's sites", "The residual resistivity of aluminides with V on sites of Al, about 3 for each 100 of all the crystal's sites"], "method": "The Kubo–Greenwood formula, summed by our own script on the levels and velocities of plane-wave PAW DFT in VASP 6.6.1, in PBEsol, r²SCAN and LDA, all on structures that PBEsol relaxed at 400 eV on 2×2×2 k-points. Each method has one self-consistent run on each cell, on 8 other inequivalent k-points, at 400 eV, with a Gaussian smearing of 0.1 eV and the PBE PAW datasets Al, V_pv and Ni. The moments are collinear and began parallel, but were free to turn over, and no other magnetic order was tried. Each spin's resistivity is fitted alone, and the two are combined in parallel, as if no spin flipped. PBEsol comes first, since r²SCAN tends to overestimate metals' moments. Since weak moments are easily lost, each run's charge first settled without spin, and moments of 0.4 μB on each Ni and 1.2 μB on each V then had 20 steps of plain mixing, before Pulay's. The atoms' relaxation lacked that care, and may have had smaller moments or none. The perfect crystal was run without spin. A periodic cell conducts perfectly by itself, so each one's conductivity, as a mean over directions, was summed with an added scattering rate η of 0.1 to 0.5 eV (a Lorentzian's half width), and fitted to 1/(ρ + aη) + cη. The result is the cells' mean ρ, and the extrapolation is our own. The atoms are at rest, so it leaves out phonons, as well as grain boundaries, surfaces, spin–orbit coupling and localisation beyond the cell.", "structures found by": "Three supercells of different shapes each had 106 Ni and 106 Al sites. In each, 6 random Al atoms were replaced by V. Each cell was shaken and relaxed on the learned potential PET-MAD, and PBEsol then relaxed its atoms and its cell. The disorder is frozen in, and wasn't annealed. We didn't calculate whether the crystal would hold so much, or would hold it in this form, so a real film may instead have other defects, clusters or a second phase.", "our tests": "We compared about 680 of our results with about 3 defects for each 100 sites, in PBEsol, with the dilute limit by another method and program, which they needn't match exactly. In hosts with ample carriers, about 530 defects with no spin gave a median of 0.99 times that limit, with four fifths between 0.78 and 1.22 times, and all between 0.3 and 2.5. Another 70 weak scatterers, whose limit is under 5 µΩ·cm, gave 0.8 to 2.3 times, and 34 that were run with spin 0.2 to 1.9. In semimetals and other hosts with few carriers, 46 gave 0.1 to 3.3 times. That leaves out the cases that we call unresolved and ten whose guests lay in another place, and no larger amount was compared. The functionals share these errors, so their spread is no bound on them.", "lab check": "This method narrowly passed its lab check on crystals. r²SCAN (or PBEsol, for three with moments) was off by a factor of 1.32 on average, where our limit for passing is 1.35, against the measured residual resistivities of 21 crystals with 2 to 26% of vacancies or solutes. It gave 0.6 to 1.3 times the measured value, but 3.5 times for one nitride whose perfect crystal is unstable. It put in the right order all ten pairs that differ only in amount, and whose measured values differ by over 20%. None had interstitials or exchanged atoms, and none was of NiAl, TiN, Ru, Mo, Rh or Ir.", "doubts": ["Its moments began parallel, and its electrons' spins never flip. Unaligned moments or spin–orbit coupling could raise the value. r²SCAN tends to overestimate metals' moments."], "results": {"PBEsol": {"the residual resistivity, in µΩ·cm": 38.1, "the same from each cell alone, µΩ·cm": [36.7, 37.1, 40.5], "the same from η of 0.2 to 0.6 eV, µΩ·cm": 41.1, "the same for each spin alone, along the starting moments and against them, as a mean over the cells with spin, µΩ·cm": [81, 72], "the same for the perfect crystal, which should give zero, µΩ·cm": 0.3, "states at the Fermi level, per eV and atom": 0.44, "the perfect crystal's states there": 0.39, "mean and largest size of an atom's moment, μB": [0.01, 0.7], "each cell's net moment and the sum of its atoms' moments' sizes, μB": [[1.9, 2.0], [1.7, 1.7], [0.0, 0.0]]}, "r²SCAN": {"the residual resistivity, in µΩ·cm": 33.3, "the same from each cell alone, µΩ·cm": [31.2, 32.2, 36.4], "the same from η of 0.2 to 0.6 eV, µΩ·cm": 36.2, "the same for each spin alone, along the starting moments and against them, as a mean over the cells with spin, µΩ·cm": [81, 57], "the same for the perfect crystal, which should give zero, µΩ·cm": 0.3, "states at the Fermi level, per eV and atom": 0.42, "the perfect crystal's states there": 0.38, "mean and largest size of an atom's moment, μB": [0.02, 1.14], "each cell's net moment and the sum of its atoms' moments' sizes, μB": [[5.2, 5.8], [4.1, 4.4], [0.8, 1.1]]}, "LDA": {"the residual resistivity, in µΩ·cm": 39.3, "the same from each cell alone, µΩ·cm": [38.0, 38.3, 41.7], "the same from η of 0.2 to 0.6 eV, µΩ·cm": 42.3, "the same for each spin alone, along the starting moments and against them, as a mean over the cells with spin, µΩ·cm": [83, 75], "the same for the perfect crystal, which should give zero, µΩ·cm": 0.3, "states at the Fermi level, per eV and atom": 0.44, "the perfect crystal's states there": 0.39, "mean and largest size of an atom's moment, μB": [0.0, 0.55], "each cell's net moment and the sum of its atoms' moments' sizes, μB": [[1.5, 1.6], [1.1, 1.2], [0.0, 0.0]]}}, "the methods' range, as % of their mean": 16, "the resistivity over the number of defects for each 100 of all the sites, µΩ·cm": {"PBEsol": 13, "r²SCAN": 12, "LDA": 14}, "each element's rough share of the states at the Fermi level within the atoms' spheres, in PBEsol, %": {"Ni": 80, "Al": 6, "V": 14}, "the relaxed cells, in PBEsol": {"density, g/cm³": 6.16, "the perfect crystal's density, g/cm³": 6.1, "swelling over the perfect crystal with as many sites, % by volume (unsure by 0.5 points or more)": 0.5, "the largest principal strain of any cell against the perfect crystal, at equal volumes, % (unsure by up to 2 points)": 0.3, "rms move of the atoms from their sites, Å": 0.02, "shortest and typical distance from an atom of the first element to the nearest of the second, Å": {"V–V": [2.78, 4.49], "V–Al": [2.85, 2.86], "V–Ni": [2.43, 2.44], "Al–Al": [2.84, 2.85], "Al–Ni": [2.45, 2.47], "Ni–Ni": [2.74, 2.85]}}, "the first cell": {"vectors, Å": [[0.003, -11.458, 5.728], [2.863, -5.719, -11.435], [14.332, 2.86, 2.863]], "atoms, Å": [["Al", 4.29, -10.02, -7.15], ["Al", 4.3, -15.74, -4.28], ["Al", 4.3, -12.87, -4.28], ["Al", 4.3, -12.89, -1.42], ["Al", 4.29, -10.01, -4.29], ["Al", 4.3, -10.03, -1.41], ["Al", 4.3, -10.02, 1.45], ["Al", 4.3, -10.02, 4.3], ["Al", 4.29, -7.16, -4.28], ["Al", 4.29, -7.16, -1.42], ["Al", 4.3, -7.16, 1.44], ["Al", 4.3, -7.16, 4.3], ["Al", 4.3, -4.29, -7.14], ["Al", 4.3, -4.3, -4.28], ["Al", 4.3, -4.3, -1.43], ["Al", 4.29, -4.3, 1.44], ["Al", 7.16, -10.01, -7.15], ["Al", 4.3, -12.89, 1.45], ["Al", 4.3, -1.43, -1.43], ["Al", 4.3, -1.43, 1.43], ["Al", 7.17, -15.74, -4.28], ["Al", 7.17, -12.88, -4.28], ["Al", 7.17, -12.88, -1.42], ["Al", 7.17, -10.02, -1.41], ["Al", 7.17, -10.02, 1.44], ["Al", 7.17, -7.16, -7.15], ["Al", 7.17, -7.17, -1.42], ["Al", 7.17, -7.16, 1.44], ["Al", 7.17, -7.15, 4.3], ["Al", 10.03, -12.88, -4.28], ["Al", 7.16, -4.3, -7.14], ["Al", 7.16, -4.31, -4.29], ["Al", 7.17, -4.3, -1.43], ["Al", 7.17, -4.3, 1.43], ["Al", 7.17, -4.3, 4.29], ["Al", 7.17, -12.89, 1.44], ["Al", 7.17, -1.44, -1.43], ["Al", 7.17, -1.43, 1.43], ["Al", 10.03, -7.16, -7.15], ["Al", 7.17, -10.02, 7.15], ["Al", 10.03, -12.88, -1.42], ["Al", 10.04, -10.02, -4.28], ["Al", 10.04, -10.03, -1.42], ["Al", 10.04, -10.02, 1.45], ["Al", 10.04, -10.02, 4.3], ["Al", 10.03, -7.16, -4.28], ["Al", 10.04, -7.16, -1.42], ["Al", 10.04, -7.16, 1.45], ["Al", 10.04, -7.17, 4.3], ["Al", 12.89, -12.88, -4.28], ["Al", 10.03, -4.3, -4.28], ["Al", 10.03, -4.3, -1.43], ["Al", 10.04, -4.3, 1.43], ["Al", 10.04, -4.3, 4.29], ["Al", 10.03, -1.43, -4.28], ["Al", 10.03, -1.43, -1.43], ["Al", 10.03, -1.43, 1.43], ["Al", 12.9, -7.15, -7.15], ["Al", 10.03, 1.43, 1.43], ["Al", 12.9, -12.89, -1.42], ["Al", 12.9, -10.02, -4.28], ["Al", 12.9, -10.03, -1.42], ["Al", 12.91, -10.03, 1.45], ["Al", 12.9, -10.03, 4.3], ["Al", 12.89, -7.15, -4.28], ["Al", 12.91, -7.16, -1.42], ["Al", 12.9, -7.16, 1.44], ["Al", 12.9, -7.16, 4.3], ["Al", 12.9, -7.16, 7.16], ["Al", 12.9, -4.29, -7.14], ["Al", 12.9, -4.29, -4.28], ["Al", 12.9, -4.29, -1.42], ["Al", 12.9, -4.3, 1.43], ["Al", 12.89, -4.3, 4.3], ["Al", 15.76, -10.02, -4.28], ["Al", 12.9, -1.43, -4.28], ["Al", 12.89, -1.43, -1.42], ["Al", 12.9, -1.44, 1.43], ["Al", 12.9, -1.44, 4.3], ["Al", 12.9, 1.43, 1.43], ["Al", 15.76, -4.29, -7.14], ["Al", 15.77, -12.89, -1.41], ["Al", 15.76, -10.02, -1.42], ["Al", 15.76, -10.03, 1.45], ["Al", 1.43, -12.88, 1.45], ["Al", 15.76, -7.16, -4.28], ["Al", 15.77, -7.15, -1.42], ["Al", 1.43, -10.02, -1.42], ["Al", 1.43, -10.02, 1.44], ["Al", 1.44, -10.02, 4.3], ["Al", 15.76, -4.29, -4.28], ["Al", 15.76, -4.3, -1.42], ["Al", 1.43, -7.16, -1.42], ["Al", 1.43, -7.16, 1.44], ["Al", 4.3, -12.87, -7.14], ["Al", 15.77, -1.43, -4.28], ["Al", 1.43, -4.29, -1.42], ["Al", 1.43, -4.3, 1.43], ["Al", 1.43, -1.43, -1.43], ["Al", 4.29, -7.15, -10.01], ["V", 4.29, -7.15, -7.16], ["V", 7.16, -9.98, -4.28], ["V", 7.17, -10.03, 4.29], ["V", 7.15, -7.2, -4.28], ["V", 10.03, -4.29, -7.15], ["V", 1.43, -4.29, -4.28], ["Ni", 14.32, -2.88, 5.73], ["Ni", 14.33, -8.59, 8.58], ["Ni", 2.86, -14.31, -5.71], ["Ni", 2.87, -14.3, -2.85], ["Ni", 2.85, -11.46, -5.71], ["Ni", 2.86, -11.46, -2.85], ["Ni", 2.86, -11.44, 0.01], ["Ni", 2.86, -11.44, 2.87], ["Ni", 2.88, -8.56, -8.56], ["Ni", 2.87, -8.57, -5.74], ["Ni", 2.85, -8.6, -2.84], ["Ni", 2.86, -8.59, 0.01], ["Ni", 2.86, -8.59, 2.87], ["Ni", 2.88, -5.74, -8.57], ["Ni", 2.86, -5.72, -5.71], ["Ni", 2.83, -5.7, -2.86], ["Ni", 2.87, -5.74, 0.02], ["Ni", 2.87, -5.74, 2.86], ["Ni", 2.85, -2.87, -5.69], ["Ni", 2.85, -2.88, -2.87], ["Ni", 2.87, -2.86, 0.0], ["Ni", 2.86, 0.0, 0.0], ["Ni", 5.72, -14.32, -5.7], ["Ni", 5.73, -14.31, -2.85], ["Ni", 5.75, -11.43, -5.69], ["Ni", 5.75, -11.43, -2.87], ["Ni", 5.73, -11.45, 0.02], ["Ni", 5.76, -11.44, 2.89], ["Ni", 5.71, -8.56, -8.57], ["Ni", 5.7, -8.56, -5.74], ["Ni", 5.73, -8.59, -2.84], ["Ni", 5.73, -8.59, 0.02], ["Ni", 5.75, -8.61, 2.88], ["Ni", 5.75, -8.62, 5.69], ["Ni", 5.7, -5.74, -8.56], ["Ni", 5.72, -5.79, -5.72], ["Ni", 5.75, -5.76, -2.86], ["Ni", 5.73, -5.73, 0.01], ["Ni", 5.74, -5.73, 2.85], ["Ni", 5.73, -2.85, -5.72], ["Ni", 5.74, -2.87, -2.85], ["Ni", 5.73, -2.87, 0.0], ["Ni", 5.75, -2.87, 2.84], ["Ni", 5.75, 0.01, -0.03], ["Ni", 8.62, -14.34, -2.82], ["Ni", 8.58, -11.41, -5.7], ["Ni", 8.58, -11.41, -2.86], ["Ni", 8.6, -11.45, 0.02], ["Ni", 8.59, -11.44, 2.89], ["Ni", 8.6, -8.6, -5.7], ["Ni", 8.6, -8.59, -2.86], ["Ni", 8.61, -8.59, 0.02], ["Ni", 8.58, -8.61, 2.89], ["Ni", 8.58, -8.61, 5.7], ["Ni", 8.62, -5.7, -8.56], ["Ni", 8.61, -5.74, -5.72], ["Ni", 8.58, -5.76, -2.87], ["Ni", 8.6, -5.74, 0.02], ["Ni", 8.6, -5.73, 2.86], ["Ni", 8.62, -2.87, -5.73], ["Ni", 8.6, -2.87, -2.85], ["Ni", 8.6, -2.88, 0.01], ["Ni", 8.61, -2.87, 2.85], ["Ni", 8.58, 0.02, -0.03], ["Ni", 11.45, -14.33, -2.82], ["Ni", 11.47, -11.45, -5.71], ["Ni", 11.47, -11.45, -2.85], ["Ni", 11.47, -11.45, 0.02], ["Ni", 11.47, -11.46, 2.87], ["Ni", 11.49, -8.59, -5.72], ["Ni", 11.49, -8.59, -2.84], ["Ni", 11.47, -8.59, 0.01], ["Ni", 11.48, -8.59, 2.87], ["Ni", 11.48, -8.6, 5.74], ["Ni", 11.45, -5.71, -8.55], ["Ni", 11.45, -5.71, -5.74], ["Ni", 11.47, -5.73, -2.84], ["Ni", 11.47, -5.74, 0.01], ["Ni", 11.47, -5.73, 2.86], ["Ni", 11.47, -5.74, 5.73], ["Ni", 11.44, -2.88, -5.73], ["Ni", 11.46, -2.86, -2.85], ["Ni", 11.45, -2.87, 0.01], ["Ni", 11.46, -2.86, 2.86], ["Ni", 11.46, 0.0, 0.01], ["Ni", 11.47, 0.0, 2.86], ["Ni", 14.34, -14.32, -2.85], ["Ni", 14.33, -11.45, -2.85], ["Ni", 14.33, -11.45, 0.01], ["Ni", 14.36, -11.48, 2.89], ["Ni", 14.32, -8.59, -5.71], ["Ni", 14.33, -8.59, -2.85], ["Ni", 14.33, -8.59, 0.01], ["Ni", 14.33, -8.59, 2.87], ["Ni", 14.33, -8.58, 5.74], ["Ni", 14.33, -5.73, -5.71], ["Ni", 14.32, -5.73, -2.85], ["Ni", 14.33, -5.73, 0.01], ["Ni", 14.33, -5.73, 2.87], ["Ni", 14.33, -5.73, 5.74], ["Ni", 14.33, -2.86, -5.72], ["Ni", 14.34, -2.84, -2.83], ["Ni", 14.35, -2.84, -0.01], ["Ni", 14.33, -2.87, 2.87], ["Ni", 14.35, -0.02, -0.01], ["Ni", 14.33, -0.01, 2.87]]}, "run_times": ["relaxations with the learned potential PET-MAD, and not DFT, 4 runs (212 atoms): 20 to 32 s each on 4 vCPUs (AMD EPYC).", "PBEsol test for moments, in VASP, 4 runs (212 atoms): 1,815 to 3,031 s each on 32 vCPUs (AMD EPYC, Intel Xeon).", "PBEsol relaxation, in VASP, 4 runs (212 atoms): 535 to 7,957 s each on 32 vCPUs (AMD EPYC).", "r²SCAN single point with optical matrix elements, in VASP, 6 runs (212 atoms): 2,941 to 17,361 s each on 32 vCPUs (AMD EPYC, Intel Xeon).", "PBEsol single point with optical matrix elements, in VASP, 6 runs (212 atoms): 1,692 to 12,319 s each on 32 vCPUs (AMD EPYC, Intel Xeon).", "LDA single point with optical matrix elements, in VASP, 6 runs (212 atoms): 1,559 to 6,440 s each on 32 vCPUs (AMD EPYC, Intel Xeon)."]}